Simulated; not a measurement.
{"formula": "Tl2PuF6", "space_group": "P4_2/mnm", "property": "band gap", "method": {"name": "HSE06, without phonons or spin–orbit coupling", "program": "dft", "known_error": "We have no test on such magnets, and in our tests on four magnetic dioxides of actinides HSE06 missed the measured gap by 0.3 eV on average."}, "notes": ["The least direct gap is taken within one spin.", "Spin–orbit coupling, which is left out, splits a partly filled f shell, and may change this gap markedly.", "The remaining notes are on the crystal's structure and ground state.", "A partly filled 5f shell has several states in r²SCAN, and a calculation can end in one that is up to 0.1 eV per atom above the lowest, with another gap and another ranking of the magnetic orders.", "r²SCAN puts the filled 5f levels of plutonium too high and the empty ones too low, so the real gap may be much wider than r²SCAN's, as it was by 1.5 to 2 eV in our tests of three dioxides.", "r²SCAN can choose the wrong magnetic order, or give one to a crystal that really has none."], "caution": "The crystal's structure or ground state is in some doubt; see the notes after the results.", "structure": {"cell": {"a": 5.743, "c": 12.399}, "sites": [["Tl", "4e", 0, 0, 0.3348], ["Pu", "2a", 0, 0, 0], ["F", "4f", 0.2681, 0.2681, 0], ["F", "8j", 0.3255, 0.3255, 0.3686]], "relaxed_in": "r²SCAN", "starting_structure": "a calculated one from the Alexandria database"}, "values": {"band_gap_eV": 3.31, "gap_type": "indirect", "valence_top_at": "Γ", "conduction_bottom_at": "R", "least_direct_gap_eV": 3.35, "least_direct_gap_at": "Γ", "band_gap_with_spin_orbit_eV": null}, "ground_state": {"method": "r²SCAN", "program": "dft", "energy_above_hull_meV_per_atom": 65, "band_gap_eV": 1.56, "band_gap_with_spin_orbit_eV": 1.6, "magnetic_order": "ferromagnetic", "kind_of_order_is_decided_in_this_method": false}, "notes_on_the_results": {"notes": ["Both edges belong to the majority spin.", "HSE06 with spin–orbit coupling isn't set up here for magnets. The change that the coupling makes in r²SCAN would leave a gap of 3.36 eV, but what it does to this partly filled shell there needn't hold in HSE06.", "The remaining notes are on the crystal's structure and ground state.", "The crystal lies 65 meV per atom above another structure of this formula, one built by analogy with a form of Tl₂NpF₆, in space group Cmcm.", "The ground state's moments on plutonium are the spins alone, without the orbital moments that spin–orbit coupling brings. The real moments on plutonium, and their order, may be quite different, or they may vanish.", "The magnetic order is undecided, since the lowest states are too close to rank with confidence."]}, "run_times": {"this_property": ["HSE06 single point with band energies, 2 runs (18 atoms, 16 k-points, bands at 5 k-points, spin-polarised): 3.2 min each on 16 vCPUs.", "PBEsol+U single point, 2 runs (18 atoms, 8 k-points, spin-polarised): 17 to 23 s each on 4 vCPUs (Intel Xeon).", "PBEsol+U search for the lowest filling of the orbitals (18 atoms, 8 k-points, spin-polarised, light settings): 53 s on 4 vCPUs (Intel Xeon).", "Together these used 1.8 vCPU-hours."]}}